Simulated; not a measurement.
{"formula": "AgAsSe2", "space_group": "R-3m", "property": "relaxed structure and ground state", "method": {"name": "vdW-DF3-opt2", "program": "VASP 6.6.1", "in_general": "The crystal is relaxed with density functional theory in VASP, a plane-wave PAW code, using vdW-DF3-opt2, a nonlocal van der Waals functional, with spin. DFT starts from a learned potential's guess (PET-MAD or PET-OMat) where that lies near the starting structure, and from the starting structure too where the guess goes far. A few collinear magnetic orders are tried wherever a moment survives, and the relaxation keeps the starting symmetry unless such an order lowers it. All this is at 0 K, for perfectly ordered crystals, without zero-point energy, spin–orbit coupling or a Hubbard U. VASP gives the energies, forces and stresses, and our own optimiser moves the atoms and the cell, with the stress corrected for the finite cutoff."}, "values": {"volume_Å3_per_atom": 21.3, "density_g_per_cm3": 6.64, "formation_energy_eV_per_atom": -0.085, "band_gap_eV": 0.0, "magnetic_order": "none"}, "structure": {"cell": {"a": 3.904, "c": 19.364}, "sites": [["Ag", "3a", 0, 0, 0], ["As", "3b", 0, 0, 0.5], ["Se", "6c", 0, 0, 0.2471]], "relaxed_in": "vdW-DF3-opt2", "starting_structure": "a measured one from the Crystallography Open Database", "before_relaxation": {"space_group": "R-3m", "cell": {"a": 3.915, "c": 20.376}, "sites": [["Ag", "3a", 0, 0, 0], ["As", "3b", 0, 0, 0.5], ["Se", "6c", 0, 0, 0.24]]}}, "measured": ["Measured at an unlisted temperature: a = 3.915 Å and c = 20.376 Å (Izvestiya Vysshikh Uchebnykh Zavedenii, Khimiya i Khimicheskaya Tekhnologiya 28, 7, 1985; COD 1509200). The relaxed volume is 5.5% smaller. In the measured cell, the relaxed fractional coordinates put every atom within 0.15 Å of its measured place. One Ag atom's 6 nearest Se in the measured crystal lie at a mean of 2.95 Å, and in the relaxed one the same atoms lie at a mean of 2.81 Å. Either the calculation or the measurement may be at fault, since published coordinates are often much less sure than the cell."], "notes_on_the_results": {"notes": ["Relaxed AgAsSe₂: space group R-3m, 4 atoms in the primitive cell, 21.30 Å³ per atom, 6.64 g/cm³", "Neighbours: Ag has 6 Se at 2.81 Å [AgSe₆ octahedron]. As has 6 Se at 2.74 Å [AsSe₆ octahedron]. Se has 3 As at 2.74 Å and 3 Ag at 2.81 Å. The shortest Ag–Ag distance is 3.90 Å.", "Formation energy: −0.085 eV per atom, from fcc Ag (space group Fm-3m), grey As (space group R-3m) and trigonal Se (space group P3_121).", "Magnetism: no moments. No lower state came from starting with parallel spins.", "Band gap (vdW-DF3-opt2): none, as the valence and conduction bands overlap, by at least 0.17 eV. The density of states at the Fermi level, averaged over about 0.1 eV, is 0.13 per eV per atom."]}, "run_times": {"this_calculation": ["VASP, vdW-DF3-opt2 single point, 3 runs (4 atoms, light settings): from 20 s (64 k-points, spin-polarised) to 42 s (256 k-points, spin-polarised) on 16 vCPUs, summing to 88 s.", "The learned potential PET-OMat, finite-difference Hessian to precondition DFT's relaxation, 3 runs (4 atoms): 11 s each on 4 vCPUs (AMD EPYC), summing to 33 s.", "VASP, vdW-DF3-opt2 relaxation, 3 runs (4 atoms): from 94 s (108 k-points, 4 steps) to 5.7 min (256 k-points, 3 steps) on 16 vCPUs (Intel Xeon), summing to 11 min.", "VASP, vdW-DF3-opt2 single point with band energies (4 atoms, 500 k-points, bands at 734 k-points): 59 s on 16 vCPUs (AMD EPYC).", "Together these used 3.6 vCPU-hours."]}}